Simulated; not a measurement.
{"formula": "HfNiRhIn", "space_group": "F-43m", "property": "optical response and colour of a metal", "method": {"name": "r²SCAN", "program": "dft", "known_error": "In our tests on 21 metals, its reflectance near 633 nm missed the measured one by 4 percentage points in the median, but by 19 to 28 in copper, TiN and AuAl₂, and in an earlier test by 38 in VN."}, "notes": ["The spectrum is that of independent particles, without local fields or spin–orbit coupling. The free electrons' damping isn't calculated, but taken as 0.1 eV. The transitions between bands are smeared by 0.1 eV, and their lifetimes, which would smooth peaks and dips, are left out.", "A reflectance is a flat surface's at normal incidence, and the colour is that of its mirror reflection in daylight. They and ε are means over polarisations. The film is free-standing and has that mean ε, and the sunlight is AM1.5G. The sphere is far smaller than the wavelength, and a value for a range is a mean over photon energy. The dip is the lowest clear local minimum from 390 to 750 nm, and its place is only rough.", "These are the figures of the magnetic order that is given, and can change much with that order. The plasma energy and colour can be far off if the moments are false. Its magnetic order, with its orbitals, has less symmetry than the structure, and so adds to any difference between polarisations. Domains, or warmth, would average that part out.", "The lowest plasmon is taken as the first energy at which ε₁ rises through zero with an ε₂ under 2, or under 5 if that zero is sharp. The strongest peak of energy loss can lie far higher. Over 8 eV ε₁ often grazes zero, so the plasmon can be many eV wide, and another zero could have counted. Its energy hasn't been tested against measurement."], "caution": "The crystal's structure or ground state is in some doubt; see the notes after the results.", "values": {"unscreened_plasma_energy_of_free_electrons_eV": 3.14, "least_unscreened_plasma_energy_over_polarisations_eV": 2.98, "lowest_plasmon_eV": 13.78, "interband_onset_eV": null, "reflectance_percent": {"450 nm": 47, "550 nm": 40, "633 nm": 40, "650 nm": 41}, "permittivity_at_633_nm": {"ε1": 3.8, "ε2": 12}, "dip_in_reflectance": {"wavelength_nm": 590, "reflectance_percent": 39}, "interband_ε2": {"0.5 eV": 84, "0.75 eV": 38, "1 eV": 31, "1.25 eV": 20, "1.5 eV": 14, "2 eV": 11, "3 eV": 12, "5 eV": 11}, "colour_CIELAB": {"L*": 70, "a*": 1, "b*": -6, "C*": 6}, "sunlight_absorbed_by_an_opaque_piece_percent": 47, "daylight_through_a_10_nm_film_percent": 33, "absorption_of_a_small_sphere_in_water_um2_per_um3": {"400 to 700 nm": 14, "700 to 1350 nm": 8.0}, "mean_interband_ε2_from_800_to_2500_nm": 31}, "structure": {"cell": {"a": 6.357}, "sites": [["Hf", "4a", 0, 0, 0], ["Ni", "4c", 0.25, 0.25, 0.25], ["Rh", "4d", 0.75, 0.75, 0.75], ["In", "4b", 0.5, 0.5, 0.5]], "relaxed_in": "r²SCAN", "starting_structure": "a calculated one from the Open Quantum Materials Database"}, "ground_state": {"method": "r²SCAN", "program": "dft", "energy_above_hull_meV_per_atom": 51, "magnetic_order": "antiferromagnetic"}, "notes_on_the_results": {"notes": ["The free electrons' plasma energy is 3.14 eV (3.2 at 43° from a, 3.2 at 35° from c and 3.0 at 55° from a). The mean ε₁ first rises through zero at 0.19 eV, but with an ε₂ of 225 that is too damped to count as a plasmon. The lowest zero that is sharp, or has little loss, is the plasmon at 13.78 eV.", "Up to 8 eV, the mean ε₂ of the transitions between bands has local peaks of 16 at 2.7 eV and 17 at 4.4 eV. It is already over 1 at 0.3 eV, the lowest energy that is looked at, so no onset is given. A clear window, in which it stays under 1 just above the plasmon, is looked for only where the plasmon lies under 5 eV.", "The absorption of a small sphere of it in water has no strong, clear peak between 0.5 and 5 eV, but rises to 49 μm² per μm³ by 5 eV. The sphere's plasmon needs ε₁ near −3.5 and a small ε₂.", "The remaining notes are on the crystal's structure and ground state.", "Only some starts reach its moments, and DFT often gives such a metal moments that the real one lacks, so this one's may not be real."]}, "run_times": {"this_property": ["r²SCAN single point with independent-particle optics (8 atoms, 1,728 k-points, 144 bands, k·p interpolation between the k-points, spin-polarised): 1.8 min on 16 vCPUs (AMD EPYC)."]}}